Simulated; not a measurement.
{"formula": "CsK2CdH5", "space_group": "I4/mcm", "property": "refractive index and optical absorption", "method": {"name": "r²SCAN by independent particles, moved to HSE06's gap, without excitons, local fields, phonons or spin–orbit coupling", "program": "dft", "known_error": "In our tests on 54 crystals with direct gaps over 1.2 eV, it missed the refractive index measured below the gap by 3% on average, while Abbe numbers were about a quarter too high, and absorption near the edge was often only half the measured."}, "notes": ["The onsets share the error of HSE06's gap. In our tests on 150 semiconductors to which it gave 1 to 4 eV, HSE06 missed the measured gap by 0.3 eV on average, and was up to about 1 eV too narrow in ionic ones.", "The remaining notes are on the crystal's structure and ground state.", "The gap in r²SCAN is typically 20 to 30% too narrow, by our tests."], "values": {"refractive_index_at_long_wavelengths": 1.72, "electronic_permittivity": 2.96, "refractive_index_at_589_nm": 1.77, "refractive_index_at_589_nm_by_polarisation": {"across c": 1.76, "along c": 1.79}, "birefringence_at_long_wavelengths": 0.029, "birefringence_at_589_nm": 0.032, "abbe_number": 21, "onset_of_direct_absorption_at_1_per_μm_eV": 3.98, "onset_above_band_gap_eV": 0.13, "onset_of_direct_absorption_at_10_per_μm_eV": 5.0, "direct_absorption_at_589_nm_per_μm": 0, "efficiency_of_an_ideal_solar_cell_0.5_μm_thick_by_direct_absorption_percent": 0.0}, "structure": {"cell": {"a": 7.842, "c": 12.077}, "sites": [["Cs", "4a", 0, 0, 0.25], ["K", "8h", 0.1809, 0.6809, 0], ["Cd", "4b", 0, 0.5, 0.25], ["H", "4c", 0, 0, 0], ["H", "16l", 0.1288, 0.6288, 0.3455]], "relaxed_in": "r²SCAN", "starting_structure": "a calculated one from the Alexandria database"}, "ground_state": {"method": "r²SCAN", "program": "dft", "energy_above_hull_meV_per_atom": 6, "magnetic_order": "none"}, "notes_on_the_results": {"notes": ["Every transition is moved up by 0.61 eV, which makes the least direct gap 3.89 eV, as in HSE06. The band gap in HSE06 is 3.85 eV, and without phonons nothing is absorbed between the two.", "The transition across r²SCAN's least direct gap, at Γ, is forbidden or nearly so: its Kane energy 2|p|²/m is under 0.01 eV. The first transition at that point whose mean Kane energy is 1 eV or more lies 1.10 eV higher.", "Some polarisation reaches 1 per μm at 3.97 eV, and at 4.83 eV all of them do, a spread of 0.86 eV. By axis, it is first reached at 3.97 eV across c and 4.83 eV along c.", "Up to 11 eV, the mean ε₂, smoothed by 0.1 eV, has a peak of 4.9 at 6.3 eV."]}, "run_times": {"this_property": ["HSE06 single point with band energies (18 atoms, 16 k-points, bands at 4 k-points): 15 s on 16 vCPUs (Intel Xeon).", "r²SCAN single point with independent-particle optics (18 atoms, 75 k-points, 123 bands, k·p interpolation between the k-points): 57 s on 4 vCPUs (Intel Xeon).", "r²SCAN single point with independent-particle optics (18 atoms, 75 k-points, 1 k-point for the optics, 34 empty bands): 15 s on 4 vCPUs (Intel Xeon).", "Together these used 8.8 vCPU-minutes."]}}